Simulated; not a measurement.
{"formula": "Ag2BeGeS4", "space_group": "I-4", "property": "point defect", "of": {"defect": "N on S's site"}, "method": {"name": "HSE06 supercell at one k-point, with the atoms held where r²SCAN left them after a search in PBEsol, and corrected for its size", "program": "VASP 6.6.1, with our DFT code for the band gap and the permittivities, and pydefect 0.10.1 for the correction", "known_error": "Only two deep acceptors' levels were checked, which were 0.06 and 0.13 eV deeper than measured."}, "notes": ["Charges from +1 to −1 were calculated, in a supercell of 48 atoms whose images lie 10.2 Å apart. There, at one mean-value k-point, away from Γ, VASP relaxed six defect structures with PBEsol, and then, with r²SCAN, the best at each charge that the defect held. A relaxation stops, often at its first step in the second functional, once it is predicted to gain under 4 meV more in the first or 8 meV in the second, and that gain is counted. One that runs out of steps may have up to 50 meV left. The size correction (after Kumagai and Oba) uses a static permittivity of 8.9 to 9.1 by axis.", "Only the nearest neighbours are listed, so longer bonds may be left out.", "The remaining notes are on the crystal's structure and ground state.", "r²SCAN puts Cu's and Ag's filled d levels too high, so such a compound's gap is typically 0.6 to 1.1 eV too narrow, and can close."], "caution": "Some of these results are doubtful; see the notes after them.", "values": {"host_band_gap_eV": 2.66, "stable_charges": [0, -1], "transition_levels": [{"charges": "0/-1", "above_valence_band_eV": 0.52, "below_conduction_band_eV": 2.14}]}, "structure": {"cell": {"a": 5.67, "c": 9.837}, "sites": [["Ag", "2a", 0, 0, 0], ["Ag", "2c", 0, 0.5, 0.25], ["Be", "2b", 0, 0, 0.5], ["Ge", "2d", 0, 0.5, 0.75], ["S", "8g", 0.194, 0.2426, 0.6193]], "relaxed_in": "r²SCAN", "starting_structure": "a calculated one, made by putting other elements into a structure from the Materials Project or the Crystallography Open Database and relaxing it with the learned potential PET-OMat"}, "ground_state": {"method": "r²SCAN", "program": "our DFT code", "energy_above_hull_meV_per_atom": 0, "magnetic_order": "none"}, "notes_on_the_results": {"notes": ["VASP then ran HSE06 on two of the defect's structures and on the perfect cell, with the atoms held. Those are the states that were stable in r²SCAN or might become so, and the hybrid hasn't tested any other charge. The valence-band top is the perfect cell's highest level, moved by r²SCAN's step from its k-point to the true top, and the gap of 2.7 eV is HSE06's by our DFT code.", "As the Fermi level rises through the gap, the defect's charge goes from 0 to −1. (0/−1) lies 0.52 eV above the valence-band top and 2.14 eV below the conduction-band bottom. No positive state was found to be stable in the gap.", "Counting from the valence-band top, the study from r²SCAN's energies, in the same gap, has (0/−1) at 0.74 eV.", "At a charge of −1, it has 1 Be at 1.62 Å, 1 Ge at 1.80 Å and 2 Ag at 2.27 to 2.30 Å, where S had 1 Be at 2.12 Å, 1 Ge at 2.23 Å and 2 Ag at 2.56 Å. At a charge of 0, with one unpaired electron and 40% of the atoms' spin on one N, it has 1 Be at 1.66 Å, 1 Ge at 1.84 Å and 2 Ag at 2.25 Å, where S had 1 Be at 2.12 Å, 1 Ge at 2.23 Å and 2 Ag at 2.56 Å.", "At a charge of 0, HSE06 leaves a force of 0.9 eV/Å, net of any in the perfect cell, on an atom, so that state might gain up to some tenths of an eV by relaxing.", "HSE06 often makes so wide a gap too narrow, by a few tenths of an eV or, in the widest, by over 2 eV, so levels may lie further from one edge or both than is given, and one just inside the true gap may be missed."]}, "run_times": {"this_property": ["Our DFT code, r²SCAN single point (8 atoms, 4×4×4 k-mesh): 5 s on 4 vCPUs (AMD EPYC).", "Our DFT code, HSE06 single point with band energies (8 atoms, 4×4×4 k-mesh, bands at 2 k-points): 28 s on 16 vCPUs (AMD EPYC).", "Our DFT code, r²SCAN single point with band energies (8 atoms, 5×5×5 k-mesh, bands at 4 k-points): 7 s on 4 vCPUs (AMD EPYC).", "Our DFT code, r²SCAN DFPT Γ-point phonons, permittivity and Born charges with their ground state (8 atoms, 5×5×5 k-mesh, further k-points of its own for the field's response): 27 s on 16 vCPUs (AMD EPYC).", "pydefect, finite-size charge corrections, 12 runs: 2 to 3 s each on 4 vCPUs, summing to 25 s.", "Its runs, timed or not, include those on the perfect crystal, and the semilocal search for the defect's structures."]}}